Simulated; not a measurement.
{"formula": "Zr3Al", "space_group": "Pm-3m", "property": "the elastic constants, and the bulk, shear and Young's moduli", "method": {"name": "small strains, starting from the crystal as relaxed in r²SCAN+rVV10", "program": "our DFT code", "run_in": "r²SCAN+rVV10", "as_run": ["Our DFT code strained the relaxed crystal, in r²SCAN+rVV10."], "in_general": "The cell is strained slightly along each independent direction, its atoms are relaxed, and the elastic constants are read from the stresses, in the ground state's own method and magnetic order. The moduli are Hill's means for a dense polycrystal at 0 K. They say how a perfect crystal gives at first, and nothing of when it yields or breaks. Our DFT code, VASP or ABINIT gives the forces and stresses, and our own scripts fit the constants to them. Outside our DFT code they also relax the atoms, and they correct VASP's stress for its cutoff."}, "notes": ["Our DFT code strained the relaxed crystal, in r²SCAN+rVV10."], "structure": {"cell": {"a": 4.364}, "sites": [["Zr", "3c", 0, 0.5, 0.5], ["Al", "1a", 0, 0, 0]], "relaxed_in": "r²SCAN+rVV10", "starting_structure": "a calculated one from the Materials Project"}, "values": {"bulk_modulus_in_GPa": 104, "shear_modulus_in_GPa": 60, "Young's_modulus_in_GPa": 152}, "notes_on_the_results": {"notes": ["Elastic constants in GPa (atoms relaxed under strains of about 2%): C₁₁ = 156, C₁₂ = 78.3, C₄₄ = 81.1.", "A polycrystal, by Hill's mean: bulk modulus 104 GPa, shear modulus 60.3 GPa, Young's modulus 152 GPa, Poisson's ratio 0.26."]}, "run_times": {"this_calculation": ["Our DFT code, r²SCAN+rVV10 relaxation in a fixed cell for the elastic constants, 2 runs (4 atoms, 17×17×17 k-mesh, 1 step): 8 to 16 s each on 16 vCPUs."]}}